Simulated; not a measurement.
{"series": "CH4* → CH3* + H* on C54-TiSi₂(111)", "what_changes": "the layer that covers the face", "about": "These values are gathered from the members' own records, and the series may have further members that aren't given here. A pair of members is compared in the methods that have both. The methods disagree on it if two put it in opposite orders, each by more than any stated margin, and it's otherwise too close to tell if one is within that margin. Signs are counted likewise. A percentage is null where the mean size is within the margin. Agreement between methods doesn't show that they're right.", "quantities": [{"quantity": "the top above the free molecule, in eV", "methods_and_checks": ["Plane-wave PAW DFT. rev-vdW-DF2 made the structures and vibrations, from starts that learned potentials proposed, and r²SCAN+rVV10, optB88-vdW and RPBE are single points on those structures. optB88-vdW is close kin to rev-vdW-DF2, so their agreement shows little. RPBE has no dispersion, so it binds large fragments too weakly, to the slab and to each other. A star marks what is adsorbed. Energies are electronic, with no zero-point energy unless they say so. PET-MAD ran with D3 dispersion. A covered cell keeps its whole layer, and no barrier to getting through that is counted. Against 15 barriers of small molecules on Ru, Rh, Ir and NiAl, derived from measurements (three are those of functionals that match molecular beams, one of them RPBE), the mean absolute error was 0.41 eV (46% of the mean size) in rev-vdW-DF2, 0.50 (55%) in r²SCAN+rVV10, 0.35 (39%) in optB88-vdW and 0.16 (18%) in RPBE. On average rev-vdW-DF2 put the 7 from the gas 0.56 eV (77%) too low, the 5 splittings on the surface 0.29 eV (31%) too low and the 3 recombinations 0.28 eV (22%) too high. In rev-vdW-DF2, 29 differences between them of over 0.2 eV (0.87 on average) were 58% off, and 86% had the right sign. So rev-vdW-DF2 missed our pass mark (0.2 eV and 25%, with differences under 50% off and 85% right in sign). RPBE met it. Trends between faces are barely tested. No measured case had a halogen, a precursor or a large ligand, or was on Mo or a silicide. That check is of clean faces. Among spectators only two values were checked, water's binding among O on Ru and CO's barrier to burning among O on Rh (with 0.44 of a layer, against the measured 0.5), and the mean absolute error was 0.18 eV (20% of the mean size) in rev-vdW-DF2, 0.33 (37%) in r²SCAN+rVV10, 0.18 (21%) in optB88-vdW and 0.27 (30%) in RPBE. These are too few for a pass."], "members": [{"member": "none", "rev-vdW-DF2": 1.25, "r²SCAN+rVV10": 1.31, "optB88-vdW": 1.29, "RPBE": 1.77}, {"member": "CH3*, 14 in the cell, or 10.3 a nm²", "note": "Its own record lists doubts. ", "r²SCAN+rVV10": 3.19, "optB88-vdW": 2.89, "RPBE": 3.96}]}]}